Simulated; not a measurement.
{"material": "amorphous SiO₂/largely crystalline HfO₂ with an oxide layer of 75% Mo and 25% In", "family": "dipole layers between amorphous silica and largely crystalline hafnia", "design": {"dopant": "Mo", "codopant": "In", "share": 25}, "added_cations_1e14_per_cm2": {"In": 1.81, "Mo": 5.44}, "method": "Learned potentials made this structure. NEP89 quenched the two films, and PET-MAD relaxed them, and then, with every mass set to 25 u, melted the middle of the stack at 5000 K, held it at 3200 K for 4.5 ps, cooled it to 1400 K in 9 ps and then to 100 K, and relaxed it. r²SCAN at 500 eV (PAW, Γ point, dipole correction) then relaxed it for up to 12 steps, towards 0.12 eV/Å. Atoms tagged 0 stayed where the potentials put them, and those tagged 2 moved as one body. The undoped stacks' and crystalline oxides' values were calculated beforehand in the DFT code, with the same PAW files. A threshold shift is the vacuum step of a blank, which is the same stack with a layer of HfO₂, less this stack's.", "check_against_measurements": "This method missed its check: for six elements, differences between mean shifts were 0.32 V off, where 0.25 was allowed and predicting no change gives 0.44. That supports a large change's direction, and not its size. The other quantities are unchecked. No measured shift was compared for In. No measured shift was compared for Mo.", "limits": "There is no silicon channel, gate metal or fixed charge, and the layer was put at the interface by hand. The potentials have no explicit long-range electrostatics. PET-MAD's energies favour large dipoles more than r²SCAN's do, so it probably exaggerates differences between layers. The slab's free faces can set its gap. The melt's height is fixed by an assumed volume for each oxide, which the added thickness mostly repeats.", "note": "This is one small glass. Its step scatters from glass to glass by 0.6 to 1.2 V, depending on the layer, so only the mean of many is a prediction. A state's shares are as the DFT code divides it among the atoms, and another division would give other shares.", "zero_of_the_shifts": "The blank only adds HfO₂ to HfO₂, which should shift nothing, yet its vacuum step lies 0.26 ± 0.05 V from that of the stack with no layer, for an unknown cause. So the zero of these shifts is unsure by about that much, and those from the blank were mostly more negative than the measured ones.", "threshold_shift_of_all_cells_V": {"mean": -0.289, "standard_error": 0.073, "cells": 125, "mean_from_the_stack_with_no_layer": -0.028}, "r2SCAN": {"vacuum_step_hafnia_less_silica_eV": -1.124, "slab_gap_eV": 2.463, "highest_filled_state_shares": {"Si": 0.0, "O": 0.95, "Hf": 0.05, "In": 0.0, "Mo": 0.0}, "lowest_empty_state_shares": {"Si": 0.01, "O": 0.37, "Hf": 0.0, "In": 0.03, "Mo": 0.59}, "threshold_shift_V": -0.117, "largest_force_left_eV_per_angstrom": 0.115, "dopants": {"In": {"effective_coordination_number": 3.54, "oxygen_bond_angstrom": 2.019, "share_of_its_oxygens_on_Si": 0.71, "share_of_its_oxygens_on_Hf": 0.0}, "Mo": {"effective_coordination_number": 3.9, "oxygen_bond_angstrom": 1.782, "share_of_its_oxygens_on_Si": 0.22, "share_of_its_oxygens_on_Hf": 0.3}}, "Si_O_Si_bridges": 43, "oxygens_on_one_Si": 10, "O_O_bonds": 0}, "structure_from_the_learned_potentials": {"cell_angstrom": [10.5, 10.5, 31.0], "elements": "Si Si O O O O Si Si O Si Si Si O O Si O O O O O Si Si Si O Si Si O O Si Si O Si O O O O O Si Si O O O O O O O O O O O Si O Si O O O Si O O O Si O O O O O O O O Si Si O O O O O Hf Hf Hf O O O Hf O O O O O Hf O Hf O Hf O O O O Hf O O Hf O Hf Hf Hf O O Hf Hf O Hf O O O O O Hf O O O O O Hf Hf Hf O Hf O Hf O O O O O O Hf O O O O O Hf O Hf O In O O O O O O In Mo O O O O O O O O O O Mo O Mo Mo Mo O O Mo O", "tags": "11101110100010000010101010011111000100001110011001001010010111100110010111211111121212222121212112221222111211222212111221212112221111222222112111111111111111111111111111111", "positions_angstrom": [[1.487, 1.671, 11.395], [8.014, 1.096, 9.389], [1.848, 5.684, 9.825], [2.651, 1.291, 7.477], [1.79, 0.516, 10.309], [9.5, 9.255, 12.082], [6.556, 7.248, 13.164], [8.625, 1.405, 6.367], [10.055, 6.903, 11.014], [2.862, 2.906, 7.407], [1.826, 6.92, 8.76], [10.411, 3.842, 6.318], [5.405, 4.059, 13.247], [6.499, 3.457, 7.641], [7.624, 4.631, 7.685], [4.256, 3.054, 6.486], [7.015, 5.874, 6.861], [8.949, 10.359, 5.945], [8.094, 7.006, 12.691], [7.37, 8.236, 5.819], [9.379, 0.365, 11.948], [3.783, 0.12, 7.514], [2.53, 4.265, 10.196], [3.461, 9.398, 6.483], [8.872, 7.87, 11.512], [7.291, 8.768, 9.025], [8.755, 1.414, 8.01], [6.637, 2.267, 14.613], [8.014, 1.443, 14.381], [7.369, 3.871, 10.389], [8.167, 0.854, 12.899], [5.022, 4.891, 11.929], [2.096, 7.242, 5.614], [6.136, 8.044, 8.135], [7.091, 1.838, 5.881], [0.005, 4.557, 13.685], [9.135, 4.276, 7.23], [0.604, 6.722, 6.101], [6.324, 7.329, 6.672], [3.176, 3.6, 8.866], [0.181, 1.279, 12.257], [5.391, 6.451, 12.263], [7.171, 2.339, 9.923], [7.843, 4.937, 9.248], [9.776, 2.42, 5.735], [7.682, 8.091, 10.423], [1.633, 8.4, 9.444], [1.421, 3.504, 6.9], [3.222, 7.095, 7.937], [5.88, 4.375, 10.702], [3.409, 7.758, 6.459], [8.639, 8.682, 8.066], [6.401, 3.873, 14.511], [4.869, 7.239, 5.95], [3.127, 9.057, 11.469], [10.0, 7.893, 5.836], [8.78, 8.806, 6.418], [1.376, 3.212, 10.766], [7.026, 10.352, 9.273], [9.278, 2.392, 14.757], [9.405, 4.016, 14.712], [8.419, 3.862, 11.587], [7.882, 4.538, 14.383], [5.224, 0.85, 7.29], [3.758, 9.966, 8.975], [2.677, 1.776, 12.513], [3.498, 4.622, 11.45], [0.204, 5.249, 5.481], [0.657, 6.54, 7.719], [2.591, 9.585, 10.07], [5.748, 2.313, 6.769], [9.176, 0.688, 10.398], [0.81, 5.966, 18.224], [6.2, 2.523, 21.805], [7.888, 2.47, 25.514], [8.942, 2.19, 21.18], [7.474, 5.953, 20.12], [4.732, 4.278, 21.358], [4.703, 7.659, 21.355], [8.241, 6.053, 18.063], [10.271, 0.645, 17.304], [2.638, 5.975, 25.508], [9.985, 7.726, 21.409], [10.33, 2.473, 25.457], [1.168, 0.71, 19.924], [7.89, 5.969, 25.509], [2.632, 9.474, 25.511], [10.284, 7.726, 23.5], [9.035, 7.722, 25.087], [0.797, 7.812, 19.918], [6.448, 9.47, 23.986], [0.939, 2.462, 21.877], [9.036, 0.719, 25.089], [3.364, 5.256, 16.646], [7.561, 4.217, 23.697], [6.069, 7.674, 19.874], [7.938, 2.017, 18.058], [3.782, 0.721, 25.087], [5.034, 0.72, 23.502], [7.563, 0.718, 23.701], [2.195, 2.594, 20.118], [5.035, 7.719, 23.5], [3.782, 7.723, 25.084], [3.784, 4.222, 25.088], [10.298, 0.698, 21.44], [6.154, 9.441, 21.863], [3.646, 2.451, 21.57], [1.199, 5.975, 23.981], [7.31, 9.274, 20.135], [8.88, 5.924, 21.658], [6.448, 5.969, 23.986], [7.562, 7.721, 23.699], [5.034, 4.22, 23.504], [10.286, 0.721, 23.501], [0.957, 9.438, 21.876], [10.331, 5.974, 25.454], [2.049, 5.943, 20.113], [6.454, 0.697, 19.973], [2.918, 9.576, 18.129], [2.312, 7.725, 23.692], [2.313, 0.724, 23.695], [3.694, 9.606, 21.301], [6.447, 2.467, 23.987], [7.318, 2.637, 19.99], [1.196, 9.475, 23.981], [8.94, 9.704, 21.302], [4.925, 0.783, 21.36], [10.326, 9.475, 25.456], [1.199, 2.473, 23.983], [2.637, 2.474, 25.512], [5.575, 4.517, 15.748], [8.591, 4.229, 19.877], [0.886, 6.003, 21.802], [6.147, 5.962, 21.811], [5.073, 9.47, 25.454], [9.035, 4.218, 25.084], [5.079, 2.47, 25.46], [5.081, 5.974, 25.46], [7.884, 9.47, 25.519], [2.313, 4.223, 23.697], [3.586, 5.948, 21.684], [9.955, 4.15, 21.389], [10.285, 4.219, 23.498], [2.138, 9.29, 20.035], [5.469, 10.375, 17.272], [4.132, 8.741, 13.13], [9.85, 4.478, 16.206], [4.649, 2.638, 17.402], [2.817, 3.059, 14.967], [2.012, 3.001, 17.882], [3.83, 1.194, 19.448], [8.566, 7.678, 19.989], [9.94, 5.114, 11.862], [8.595, 0.559, 17.252], [8.118, 9.695, 18.252], [6.145, 8.78, 13.047], [4.038, 0.061, 14.147], [6.343, 6.732, 14.701], [8.038, 0.258, 15.501], [5.216, 7.237, 17.142], [9.904, 7.379, 16.246], [1.298, 0.344, 14.445], [6.085, 4.259, 19.82], [3.287, 7.563, 19.847], [3.252, 3.445, 16.738], [0.847, 4.13, 20.014], [2.717, 1.211, 14.303], [4.836, 6.356, 15.781], [3.955, 0.466, 17.722], [3.771, 7.33, 14.7], [2.99, 1.07, 16.325], [9.828, 6.025, 17.253], [3.335, 4.319, 19.803]]}, "structure_after_r2SCAN": {"cell_angstrom": [10.5, 10.5, 31.0], "elements": "Si Si O O O O Si Si O Si Si Si O O Si O O O O O Si Si Si O Si Si O O Si Si O Si O O O O O Si Si O O O O O O O O O O O Si O Si O O O Si O O O Si O O O O O O O O Si Si O O O O O Hf Hf Hf O O O Hf O O O O O Hf O Hf O Hf O O O O Hf O O Hf O Hf Hf Hf O O Hf Hf O Hf O O O O O Hf O O O O O Hf Hf Hf O Hf O Hf O O O O O O Hf O O O O O Hf O Hf O In O O O O O O In Mo O O O O O O O O O O Mo O Mo Mo Mo O O Mo O", "tags": "11101110100010000010101010011111000100001110011001001010010111100110010111211111121212222121212112221222111211222212111221212112221111222222112111111111111111111111111111111", "positions_angstrom": [[1.542, 1.633, 11.499], [8.006, 1.111, 9.405], [1.869, 5.668, 9.808], [2.651, 1.291, 7.477], [1.864, 0.455, 10.444], [9.418, 9.281, 12.134], [6.475, 7.208, 13.252], [8.625, 1.405, 6.367], [9.998, 6.899, 11.152], [2.862, 2.906, 7.407], [1.826, 6.92, 8.76], [10.411, 3.842, 6.318], [5.453, 3.998, 13.25], [6.499, 3.457, 7.641], [7.624, 4.631, 7.685], [4.256, 3.054, 6.486], [7.015, 5.874, 6.861], [8.949, 10.359, 5.945], [8.023, 7.008, 12.74], [7.37, 8.236, 5.819], [9.358, 0.4, 12.057], [3.783, 0.12, 7.514], [2.521, 4.241, 10.214], [3.461, 9.398, 6.483], [8.813, 7.902, 11.554], [7.291, 8.768, 9.025], [8.755, 1.414, 8.01], [6.62, 2.232, 14.737], [8.032, 1.431, 14.632], [7.351, 3.886, 10.392], [8.255, 0.856, 13.148], [5.012, 4.854, 11.956], [2.096, 7.242, 5.614], [6.136, 8.044, 8.135], [7.091, 1.838, 5.881], [-0.072, 4.569, 13.908], [9.135, 4.276, 7.23], [0.604, 6.722, 6.101], [6.324, 7.329, 6.672], [3.176, 3.6, 8.866], [0.226, 1.212, 12.339], [5.349, 6.411, 12.324], [7.149, 2.362, 9.9], [7.843, 4.937, 9.248], [9.776, 2.42, 5.735], [7.653, 8.095, 10.436], [1.64, 8.389, 9.468], [1.421, 3.504, 6.9], [3.222, 7.095, 7.937], [5.866, 4.404, 10.7], [3.409, 7.758, 6.459], [8.639, 8.682, 8.066], [6.361, 3.832, 14.582], [4.869, 7.239, 5.95], [3.257, 8.942, 11.441], [10.0, 7.893, 5.836], [8.78, 8.806, 6.418], [1.45, 3.121, 10.797], [7.026, 10.352, 9.273], [9.251, 2.417, 15.064], [9.36, 4.036, 14.978], [8.357, 3.87, 11.626], [7.848, 4.509, 14.524], [5.224, 0.85, 7.29], [3.758, 9.966, 8.975], [2.688, 1.767, 12.674], [3.492, 4.586, 11.477], [0.204, 5.249, 5.481], [0.657, 6.54, 7.719], [2.641, 9.54, 10.101], [5.748, 2.313, 6.769], [9.097, 0.77, 10.52], [0.875, 5.987, 18.537], [6.383, 2.586, 22.16], [8.059, 2.526, 25.873], [9.135, 2.238, 21.519], [7.662, 6.012, 20.492], [4.916, 4.336, 21.716], [4.891, 7.731, 21.7], [8.352, 6.129, 18.427], [10.382, 0.805, 17.508], [2.809, 6.03, 25.867], [10.17, 7.784, 21.764], [10.5, 2.528, 25.816], [1.353, 0.773, 20.27], [8.061, 6.024, 25.868], [2.802, 9.529, 25.87], [10.454, 7.781, 23.859], [9.205, 7.778, 25.446], [0.982, 7.854, 20.268], [6.618, 9.525, 24.346], [1.13, 2.522, 22.227], [9.206, 0.775, 25.448], [3.485, 5.274, 16.91], [7.731, 4.272, 24.056], [6.251, 7.744, 20.221], [8.074, 2.092, 18.384], [3.952, 0.777, 25.446], [5.204, 0.776, 23.861], [7.734, 0.773, 24.06], [2.392, 2.645, 20.465], [5.205, 7.775, 23.859], [3.952, 7.778, 25.443], [3.955, 4.278, 25.447], [10.487, 0.759, 21.799], [6.338, 9.493, 22.211], [3.829, 2.492, 21.914], [1.369, 6.03, 24.34], [7.506, 9.341, 20.476], [9.071, 5.979, 22.018], [6.619, 6.024, 24.345], [7.732, 7.777, 24.058], [5.204, 4.276, 23.863], [10.456, 0.777, 23.86], [1.147, 9.492, 22.219], [10.501, 6.03, 25.813], [2.24, 5.997, 20.464], [6.648, 0.762, 20.344], [2.998, 9.69, 18.421], [2.482, 7.781, 24.052], [2.484, 0.78, 24.054], [3.877, 9.678, 21.628], [6.618, 2.523, 24.346], [7.51, 2.699, 20.343], [1.366, 9.53, 24.34], [9.129, 9.77, 21.65], [5.121, 0.838, 21.72], [10.496, 9.53, 25.815], [1.369, 2.529, 24.342], [2.807, 2.529, 25.872], [5.47, 4.439, 15.796], [8.782, 4.29, 20.237], [1.071, 6.044, 22.148], [6.318, 6.027, 22.171], [5.243, 9.525, 25.813], [9.206, 4.274, 25.443], [5.249, 2.525, 25.82], [5.251, 6.029, 25.819], [8.054, 9.526, 25.878], [2.483, 4.279, 24.056], [3.758, 6.015, 22.016], [10.155, 4.208, 21.735], [10.455, 4.275, 23.857], [2.311, 9.343, 20.378], [5.63, 10.311, 17.757], [4.051, 8.736, 13.232], [9.775, 4.561, 16.452], [4.948, 2.706, 17.736], [3.03, 3.117, 15.168], [2.324, 3.029, 18.142], [4.027, 1.257, 19.76], [8.748, 7.739, 20.358], [9.652, 5.251, 12.221], [8.712, 0.652, 17.536], [8.364, 9.808, 18.619], [6.071, 8.742, 13.173], [3.863, -0.042, 14.346], [6.294, 6.62, 14.757], [8.044, 0.302, 15.812], [5.262, 7.31, 17.172], [9.99, 7.436, 16.568], [1.241, 0.773, 14.83], [6.272, 4.313, 20.188], [3.471, 7.634, 20.18], [3.559, 3.426, 16.982], [1.044, 4.174, 20.342], [2.77, 1.349, 14.497], [4.785, 6.356, 15.893], [4.125, 0.512, 18.051], [3.722, 7.296, 14.797], [3.379, 1.188, 16.535], [9.906, 6.071, 17.561], [3.525, 4.369, 20.16]]}, "run_times": ["melt and quench of 2 cells with the learned potential PET-MAD, 64 runs (173 atoms): 3,303 to 6,552 s each on 4 vCPUs (AMD EPYC).", "r²SCAN relaxation, 128 runs (173 atoms): 122 to 1,024 s each on 16 vCPUs (AMD EPYC, Intel Xeon).", "HSE06 single point, 3 runs (173 atoms): 577 to 1,211 s each on 16 vCPUs (AMD EPYC, Intel Xeon)."]}